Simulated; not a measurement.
{"formula": "CdS", "space_group": "F-43m", "property": "a dopant's or impurity's charge states, levels and formation energy", "of": {"defect": "B on S's site"}, "series": ["Guests on S's site in CdS (F-43m)", "B on S's site in different crystals"], "results": {"r²SCAN": {"method": {"name": "r²SCAN supercell at one k-point, searched from several starting structures in PBEsol, corrected for its size, and set against HSE06's band edges, with the energies of the states that are stable or nearly so from a larger supercell of 128 atoms", "program": "VASP 6.6.1 for the supercells and the alignment of the band edges, and our DFT code for the host's permittivities, gap in HSE06 and competing phases, with our own scripts for the search, the relaxations and the size correction", "known_error": "As it's run here, against 16 measured levels of s and p elements on a site (12 in Si or Ge), this method was 0.09 eV off on average, or 7% of the gap (34% at worst), where guessing mid-gap is 31% off. That passed our mark. It gave no value for 2 more. The tests of the method as it's run here weren't blind: the calculation, and our rules for which values count, were refined after results on those cases had been seen, though nothing was fitted to them. Formation energies were checked only for 8 interstitial 3d metals in Si, and were 0.43 eV (16%) from measured ones on average, and mostly too low.", "formation_energies": "They are VASP's, all raised by 0.07 eV, which is our DFT code's difference from it on single points at a charge of +3, each with its own elements. That is because VASP's PAW files here are lighter."}, "values": {"host_band_gap_in_HSE06_eV": 2.11, "stable_charges": [3, 1, -1], "further_charges_may_be_stable": true, "transition_levels": [{"charges": "+3/+1", "above_valence_band_eV": 1.33, "below_conduction_band_eV": 0.78}, {"charges": "+1/-1", "above_valence_band_eV": 1.75, "below_conduction_band_eV": 0.36}], "formation_energy_with_fermi_level_at_valence_band_top_eV": {"+3": -0.16, "+2": 1.48, "+1": 2.5, "0": 4.44, "-1": 5.99, "-2": 8.32}, "formation_energy_with_fermi_level_in_mid_gap_eV": null, "growth_for_these_energies": {"favours_the_defect": "most", "chemical_potentials_from_elements_at_0_K_eV": {"B": -0.1, "S": -1.61}, "in_equilibrium_with": ["elemental Cd", "solid B₆S from our own calculations"]}, "capture_of_a_carrier": {"charge_before": 2, "captures": "electron", "zero_phonon_line_eV": 1.09, "relaxation_energy_eV": 0.98, "classical_barrier_to_nonradiative_capture_eV": 0.0, "emission_peak_if_radiative_eV": null, "emission_width_at_300_K_eV": null}}, "bader_charges": {"method": "Bader's partition of r²SCAN's density in our DFT code, on VASP's structures and spins, in units of e. They are usually much smaller than formal charges.", "by_the_cell's_charge": {"+3": {"guest": 1.74, "atom_that_it_replaces": -0.94, "nearest_neighbours": [{"element": "S", "count": 3, "mean_charge": -1.1, "in_the_perfect_crystal": -0.94}]}, "+1": {"guest": 1.04, "atom_that_it_replaces": -0.94, "nearest_neighbours": [{"element": "Cd", "count": 1, "mean_charge": 0.62, "in_the_perfect_crystal": 0.94}, {"element": "S", "count": 2, "mean_charge": -1.12, "in_the_perfect_crystal": -0.94}]}, "−1": {"guest": -0.57, "atom_that_it_replaces": -0.94, "nearest_neighbours": [{"element": "Cd", "count": 4, "mean_charge": 0.73, "in_the_perfect_crystal": 0.94}]}}}, "second_code": {"method": "Our DFT code repeated the stable states in r²SCAN as single points on VASP's structures and spins, with its own PAW files and its own energies of the elements. It then searched each for a lower electronic state, with the spin free and the atoms held. The structures, the band edges, any change in a larger supercell and any hydrogen-like estimate are taken from the first calculation, so those aren't checked.", "levels_above_valence_band": {"(+3/+1)": {"VASP_eV": 1.33, "dft_eV": 1.34, "difference_as_percent_of_the_gap": 0.9}, "(+1/−1)": {"VASP_eV": 1.75, "dft_eV": 1.74, "difference_as_percent_of_the_gap": -0.5}}, "search_by_charge": {"+3": "It found no state more than 0.05 eV lower.", "+1": "It found no state more than 0.05 eV lower.", "−1": "It found no state more than 0.05 eV lower."}}}, "HSE06": {"method": {"name": "HSE06 supercell at one k-point, with the atoms relaxed from where r²SCAN left them after a search in PBEsol, and corrected for its size, with r²SCAN's changes of energy in a larger supercell of 128 atoms", "program": "Our DFT code, after the semilocal runs in VASP 6.6.1, with our own scripts for the search, the relaxations and the size correction", "known_error": "As it's run here, against 18 measured levels of s and p elements on a site (13 in Si or Ge), this method was 0.08 eV off on average, or 9% of the gap (36% at worst), and mostly too high, where guessing mid-gap is 32% off. That passed our mark. The tests of the method as it's run here weren't blind: the calculation, and our rules for which values count, were refined after results on those cases had been seen, though nothing was fitted to them."}, "values": {"host_band_gap_eV": 2.11, "stable_charges": [3, 1, -1], "further_charges_may_be_stable": true, "transition_levels": [{"charges": "+3/+1", "above_valence_band_eV": 1.45, "below_conduction_band_eV": 0.66}, {"charges": "+1/-1", "above_valence_band_eV": 1.86, "below_conduction_band_eV": 0.25}]}}, "DD-RSH-CAM": {"method": {"name": "DD-RSH-CAM supercell at one k-point, with the atoms relaxed from where r²SCAN left them after a search in PBEsol, and corrected for its size, with r²SCAN's changes of energy in a larger supercell of 128 atoms", "program": "Our DFT code, after the semilocal runs in VASP 6.6.1, with our own scripts for the search, the relaxations and the size correction", "known_error": "As it's run here, against 16 measured levels of s and p elements on a site (13 in Si or Ge), this method was 0.10 eV off on average, or 10% of the gap (42% at worst), and mostly too high, where guessing mid-gap is 31% off. That passed our mark. It gave no value for 2 more. The tests of the method as it's run here weren't blind: the calculation, and our rules for which values count, were refined after results on those cases had been seen, though nothing was fitted to them."}, "values": {"host_band_gap_eV": 2.68, "stable_charges": [3, 1, -1], "further_charges_may_be_stable": true, "transition_levels": [{"charges": "+3/+1", "above_valence_band_eV": 1.85, "below_conduction_band_eV": 0.83}, {"charges": "+1/-1", "above_valence_band_eV": 2.27, "below_conduction_band_eV": 0.41}]}}}, "explaining_quantities": {"about": "These are for the first supercell, and the charges that came out stable, except those whose energy is only an estimate. Each functional relaxes from the last one's structure, and stops once it's predicted to gain under 8 meV more (16 in r²SCAN, after its first step), so distances may be a few hundredths of an Å off its own minimum, or still the last one's. One k-point can split bonds that should be equal, by as much as 6% for a soft centre in a narrow gap, and so a splitting of that size doesn't show a real distortion. A guest's move off its site may be false too. Orbitals are Kohn–Sham ones at the supercell's one k-point, which misses the band edges, and count from that functional's own valence-band top with no correction for the cell's charge, so they aren't transition levels. The nearest atoms needn't all be bonded.", "host_band_edges_on_r²SCAN's_structure_with_the_mean_potentials_aligned": {"r²SCAN": {"valence_band_top_eV": 0.0, "conduction_band_bottom_eV": 1.54}, "HSE06": {"valence_band_top_eV": -0.38, "conduction_band_bottom_eV": 1.72}}, "host_static_permittivity_in_r²SCAN_principal_values": [9.1, 9.1, 9.1], "r²SCAN": {"moments_and_shares": "within VASP's atomic spheres", "nearest_atoms_of_the_replaced_atom_Å": {"Cd": [2.54, 2.54, 2.55, 2.55]}, "by_charge": {"+3": {"nearest_atoms_Å": {"S": [1.83, 1.83, 1.85], "Cd": [2.96]}, "guest_off_its_site_Å": 3.06, "largest_move_of_a_host_atom_Å": 0.75, "the_cell's_moment_μB": 0, "highest_filled_orbital": {"eV": -0.13, "percent_on_the_guest": 0}, "lowest_empty_orbital": {"eV": 2.23, "percent_on_the_guest": 3}}, "+1": {"nearest_atoms_Å": {"S": [1.83, 1.83], "Cd": [2.21, 2.88]}, "guest_off_its_site_Å": 2.91, "largest_move_of_a_host_atom_Å": 1.23, "the_cell's_moment_μB": 0, "highest_filled_orbital": {"eV": 0.46, "percent_on_the_guest": 18}, "lowest_empty_orbital": {"eV": 2.36, "percent_on_the_guest": 5}}, "-1": {"no_atom_moved_in_this_functional": true, "nearest_atoms_Å": {"Cd": [2.23, 2.25, 2.33, 2.34]}, "guest_off_its_site_Å": 0.06, "largest_move_of_a_host_atom_Å": 0.36, "the_cell's_moment_μB": 2, "moment_on_the_guest_μB": 0.49, "highest_filled_orbital": {"eV": 0.79, "percent_on_the_guest": 28}, "lowest_empty_orbital": {"eV": 1.81, "percent_on_the_guest": 26}}}}, "HSE06": {"moments_and_shares": "Hirshfeld's and Voronoi's, in our DFT code", "nearest_atoms_of_the_replaced_atom_Å": {"Cd": [2.54, 2.54, 2.55, 2.55]}, "by_charge": {"+3": {"nearest_atoms_Å": {"S": [1.82, 1.82, 1.85], "Cd": [2.96]}, "guest_off_its_site_Å": 3.08, "largest_move_of_a_host_atom_Å": 0.72, "the_cell's_moment_μB": 0, "highest_filled_orbital": {"eV": 0.08, "percent_on_the_guest": 1}, "lowest_empty_orbital": {"eV": 2.87, "percent_on_the_guest": 3}}, "+1": {"nearest_atoms_Å": {"S": [1.83, 1.83], "Cd": [2.21, 2.88]}, "guest_off_its_site_Å": 2.91, "largest_move_of_a_host_atom_Å": 1.23, "the_cell's_moment_μB": 0, "highest_filled_orbital": {"eV": 0.63, "percent_on_the_guest": 16}, "lowest_empty_orbital": {"eV": 3.0, "percent_on_the_guest": 4}}, "-1": {"nearest_atoms_Å": {"Cd": [2.24, 2.26, 2.35, 2.36]}, "guest_off_its_site_Å": 0.08, "largest_move_of_a_host_atom_Å": 0.35, "the_cell's_moment_μB": 2, "moment_on_the_guest_μB": 0.79, "highest_filled_orbital": {"eV": 0.96, "percent_on_the_guest": 36}, "lowest_empty_orbital": {"eV": 2.46, "percent_on_the_guest": 35}}}}, "DD-RSH-CAM": {"moments_and_shares": "Hirshfeld's and Voronoi's, in our DFT code", "nearest_atoms_of_the_replaced_atom_Å": {"Cd": [2.54, 2.54, 2.55, 2.55]}, "by_charge": {"+3": {"nearest_atoms_Å": {"S": [1.82, 1.82, 1.84], "Cd": [2.96]}, "guest_off_its_site_Å": 3.08, "largest_move_of_a_host_atom_Å": 0.7, "the_cell's_moment_μB": 0, "highest_filled_orbital": {"eV": 0.22, "percent_on_the_guest": 1}, "lowest_empty_orbital": {"eV": 3.43, "percent_on_the_guest": 4}}, "+1": {"nearest_atoms_Å": {"S": [1.82, 1.83], "Cd": [2.23, 2.88]}, "guest_off_its_site_Å": 2.91, "largest_move_of_a_host_atom_Å": 1.22, "the_cell's_moment_μB": 0, "highest_filled_orbital": {"eV": 0.8, "percent_on_the_guest": 16}, "lowest_empty_orbital": {"eV": 3.61, "percent_on_the_guest": 4}}, "-1": {"nearest_atoms_Å": {"Cd": [2.26, 2.27, 2.36, 2.37]}, "guest_off_its_site_Å": 0.08, "largest_move_of_a_host_atom_Å": 0.34, "the_cell's_moment_μB": 2, "highest_filled_orbital": {"eV": 1.17, "percent_on_the_guest": 37}, "lowest_empty_orbital": {"eV": 3.16, "percent_on_the_guest": 35}}}}}, "structure": {"host": {"relaxed_in": "r²SCAN", "relaxed_by": "our DFT code", "cell": {"a": 5.878}, "sites": [["Cd", "4a", 0, 0, 0], ["S", "4c", 0.25, 0.25, 0.25]], "starting_structure": "a measured one from the Crystallography Open Database"}, "defect_in_r²SCAN": {"supercell_vectors_Å": [[-8.816, 0.0, 8.816], [0.0, 8.816, 8.816], [-8.816, 8.816, 0.0]], "the_16_nearest_atoms_from_the_guest_by_charge_Å": {"+3": [["S", -0.74, 0.73, 1.5], ["S", 1.5, 0.73, -0.74], ["S", -0.85, -1.4, -0.85], ["Cd", 0.42, 2.9, 0.42], ["Cd", 0.42, -0.27, -2.95], ["Cd", -2.96, -0.27, 0.43], ["Cd", 0.89, -0.72, 3.18], ["Cd", 3.19, -0.72, 0.89], ["Cd", 0.22, -3.51, 0.22], ["S", -4.08, 1.27, -1.11], ["S", -1.11, 1.28, -4.08], ["S", -1.09, 4.16, -1.09], ["Cd", -2.56, 2.71, -2.56], ["S", -4.12, -1.81, 1.91], ["S", 1.91, -1.82, -4.12], ["S", 1.91, 4.14, 1.9]], "+1": [["S", 1.51, -1.03, -0.02], ["S", -1.13, -0.14, -1.43], ["Cd", -0.31, 0.92, 1.98], ["Cd", -0.31, -2.67, -1.04], ["Cd", 2.87, 0.98, -1.1], ["Cd", -3.02, 1.41, -0.39], ["S", 1.21, 2.49, -2.24], ["Cd", -0.58, 3.66, -0.63], ["Cd", -0.09, 0.96, -3.75], ["S", -1.68, -0.61, 3.52], ["Cd", 2.68, -2.16, 2.04], ["S", -1.79, -3.66, 0.66], ["S", 1.27, 2.17, 3.48], ["Cd", -3.21, -2.01, 2.06], ["S", -4.59, -0.52, 0.55], ["S", 1.24, -3.79, -2.58]], "-1": [["Cd", 1.33, -1.1, 1.41], ["Cd", -1.36, -1.07, -1.43], ["Cd", 1.29, 1.36, -1.39], ["Cd", -1.33, 1.36, 1.36], ["S", 2.9, -2.82, 0.06], ["S", -2.91, -2.81, -0.08], ["S", 0.03, -2.84, 2.92], ["S", -0.05, -2.83, -2.94], ["S", 2.88, 2.95, -0.05], ["S", 2.92, 0.05, -2.94], ["S", -2.94, 0.04, 2.92], ["S", -2.91, 2.95, 0.03], ["S", -0.02, 2.97, 2.92], ["S", -0.01, 2.98, -2.94], ["S", 2.98, 0.08, 2.98], ["S", -3.0, 0.09, -3.0]]}}}, "notes": {"on all the methods": ["Charges from +3 to −3 were calculated, in a supercell of 54 atoms whose images lie 12.5 Å apart. There, at one mean-value k-point, away from Γ, VASP relaxed 93 defect structures with PBEsol, and then, with r²SCAN, the best at each charge that the defect held. A relaxation stops, often at its first step in the second functional, once it is predicted to gain under 4 meV more in the first or 8 meV in the second (16 after its first step), and that gain is counted. One that runs out of steps may have up to 50 meV left. The size correction (after Kumagai and Oba) uses a static permittivity of 9.1. Of the structures in PBEsol, 48 began from random distortions, at charges of +3, +2, +1, 0, −1 and −2. Where PBEsol left other forms near the best there, the lowest few were relaxed in r²SCAN too. Last, ten in PBEsol began from the best structure of a nearby charge. That stage, with its finds carried to nearby charges, lowered the first supercell's own state by 0.90 eV at +3, 0.38 eV at +2 and 0.52 eV at +1.", "No charge more positive than +3 was calculated, though it may reach one, so a level may be missing, and the formation energy too high.", "At a charge of +1 and +3 it has moved so far that it is really an interstitial beside a vacancy.", "Only the nearest neighbours are listed, so longer bonds may be left out.", "Every value leaves out spin–orbit coupling, which in r²SCAN narrows the host's gap by 0.02 eV (1%).", "The host was relaxed with its symmetry kept. On a coarser k-mesh that both codes took, VASP's gap with the supercell's PAW files differs from our DFT code's in HSE06 by −0.006 eV (−0.3%), and in DD-RSH-CAM by +0.008 eV (+0.3%).", "DD-RSH-CAM's share of exact exchange comes from the electronic permittivity in r²SCAN, and wasn't made self-consistent. Fitted to the screening in the random-phase approximation on r²SCAN's bands, its inverse range is 1.23 Å⁻¹.", "The search can still miss a lower structure. In 91 settled defects of a random sample, twelve further random starting structures at each charge that they held lowered the least energy at some Fermi level by over 0.1 eV in 11, in r²SCAN's first supercell. The median of those falls was 0.4 eV (17% of the gap), and the largest 1.9 eV. Counting unstable charges too, 27 of 424 states fell by over 0.1 eV. This record's values include no such further random structures.", "At a charge of +2, the stage with random starts replaced the search's earlier state, for a gain of under 0.5 eV. That earlier state didn't go on to any larger supercell or hybrid, where it could be the lower. ", "To scale any error here, 0.1 eV is 4.7% of this crystal's gap in HSE06. The tests and other runs of ours that the methods' notes cite mostly used earlier builds of the programs."], "on r²SCAN": ["Aligned by the mean electrostatic potential, HSE06's valence-band top lies 0.39 eV below r²SCAN's, and its conduction-band bottom 0.18 eV above r²SCAN's, whose gap is 1.54 eV with the supercell's settings. Unless it is said below, a deep level stays put while those edges move, so its depth changes by that edge's shift.", "With r²SCAN, VASP also relaxed the states that are stable or nearly so in a larger supercell, of 128 atoms whose images lie 16.6 Å apart, and corrected them likewise. That changed their energies by −0.07 eV at +3, +0.06 eV at +2, +0.07 eV at +1, −0.01 eV at 0, 0.00 eV at −1 and +0.01 eV at −2. The results include those changes, while the structures and the relaxation that follows a capture are the first cell's. Any other charge takes the change of the nearest one that was repeated. Counting from the valence-band top, the first cell alone gave (+3/+1) at 1.26 eV; (+1/−1) at 1.78 eV.", "The level (+3/+1) takes more than one electron at once (negative U), and there the charge +2 lies 0.31 eV higher. The level (+1/−1) takes more than one electron at once (negative U), and there the charge 0 lies 0.20 eV higher.", "At a charge of −1, with two unpaired electrons and 42% of the atoms' spin on one B, it has 4 Cd at 2.23 to 2.34 Å, where S had 4 Cd at 2.55 Å. At a charge of +1, it has 2 S at 1.83 Å and 1 Cd at 2.21 Å, where S had 4 Cd at 2.55 Å (of which 3 Cd are now 3.36 to 4.81 Å away), and lies 2.9 Å off the site, and one S atom has moved 1.2 Å towards the defect's site. At a charge of +3, it has 3 S at 1.84 Å, where S had 4 Cd at 2.55 Å (of which 4 Cd are now 3.38 to 5.06 Å away), and lies 3.1 Å off the site, and 2 Cd atoms have moved 0.7 to 0.8 Å towards the defect's site.", "At a charge of +2 the defect can capture an electron from the conduction-band bottom, which frees 1.09 eV. The atoms then move, by 11.6 amu^½ Å in mass-weighted distance, and give 0.98 eV to phonons, so the emission peaks at 0.11 eV. Of that relaxation, 0.07 eV is the correction for the cell's size, mostly for the ions' polarisation beyond it. The motion and its forces are only those within the cell. By the forces that set off that motion, the phonons' mean energy is 22 meV, and so the Huang–Rhys factor is 45. That makes the band 0.34 eV wide at half its height in the cold, and 0.54 eV at 300 K. The two states' parabolas cross 0.00 eV up, which is the classical barrier to capture without light. Any error in HSE06's gap passes into these energies. The two charges' structures weren't found in matching places and orientations, and copies that are alike in the crystal can differ in energy in this supercell at its one k-point. So the final state was relaxed again from its copy nearest the initial structure, and ended 0.08 eV lower. The forces lead towards that copy, so the relaxation and distance above are to it. This capture is at the level (+2/+1), 1.02 eV above the valence-band top and 1.09 eV below the conduction-band bottom. That isn't among the levels above, since the state at a charge of +2 misses being stable by 0.31 eV where it comes nearest. In that state, with one unpaired electron and 62% of the atoms' spin on one B, one Cd and one S, it has 3 S at 1.88 to 1.92 Å and 1 Cd at 2.60 Å, where S had 4 Cd at 2.55 Å (of which 3 Cd are now 3.28 to 4.87 Å away), and lies 2.8 Å off the site, and 2 S atoms have moved 0.9 Å towards the defect's site. Stiff modes rule the phonons' mean energy, so the Huang–Rhys factor is a lower bound. By these energies so much of what the capture frees goes to phonons that it would hardly give light, so its peak and width are only for information. In our tests of an earlier version of this method in GaN, emission peaks were 0.15 to 0.9 eV too low, or 4 to 26% of its gap.", "The spin isn't settled, since in the first supercell, with no unpaired electrons the charge of −1 lies only about 0.12 eV higher than with two.", "These numbers aren't settled, and are only for information. In mid-gap the formation energy came out at 3.00 eV.", "With the Fermi level at the valence-band top, the formation energy is 11.59 eV at a charge of −3. By these runs that charge is never stable, and in a larger cell the defect may not keep it.", "With the Fermi level less than 0.05 eV above the valence-band top its energy is below zero, so it would form until it had pushed the Fermi level back.", "The chemical potentials rest on energies at 0 K in r²SCAN, by our DFT code, of the elements, the host and any competing phases, each relaxed within its symmetry and searched for lower magnetic states in small cells. Those phases were picked from lists of known and predicted crystals by earlier calculations and learned potentials' estimates, so one may have been missed. Unmeasured cells that seem to be only the host with a little of the guest weren't counted.", "The potentials depend on a compound of which our lists have no measured structure. If it isn't really so stable, the defect would usually cost less."], "on HSE06": ["Our DFT code then relaxed the perfect cell and nine of the defect's structures in HSE06, on the same lattice. The perfect cell's atoms hardly moved. The valence-band top is the perfect cell's highest level, moved by HSE06's step from its k-point to the true top, and the gap of 2.1 eV is HSE06's by our DFT code.", "At each structure's end our DFT code searched for a lower electronic state, with the net spin free. The atoms were held in that search, so it can miss a state that is lower only once they have moved. For the states that count it found none more than 0.03 eV lower.", "With r²SCAN, VASP also relaxed the states that are stable or nearly so in a larger supercell, of 128 atoms whose images lie 16.6 Å apart, and corrected them likewise. That changed their energies by −0.07 eV at +3, +0.06 eV at +2, +0.07 eV at +1, −0.01 eV at 0, 0.00 eV at −1 and +0.01 eV at −2. HSE06 wasn't run in that cell, and its energies at those charges are given the same changes. Any other charge takes the change of the nearest one that was repeated.", "As the Fermi level rises through the gap, the defect's charge goes from +3 to +1, then −1. (+3/+1) lies 1.45 eV above the valence-band top and 0.66 eV below the conduction-band bottom. It takes more than one electron at once (negative U), and there the charge +2 lies 0.32 eV higher. (+1/−1) lies 1.86 eV above the valence-band top and 0.25 eV below the conduction-band bottom. It takes more than one electron at once (negative U), and there the charge 0 lies 0.20 eV higher.", "Counting from the valence-band top, the study from r²SCAN's energies, in the same gap, has (+3/+1) at 1.33 eV; (+1/−1) at 1.75 eV.", "At a charge of −1, with two unpaired electrons and 39% of the atoms' spin on one B, it has 4 Cd at 2.24 to 2.36 Å, where S had 4 Cd at 2.55 Å. At a charge of +1, it has 2 S at 1.83 Å and 1 Cd at 2.21 Å, where S had 4 Cd at 2.55 Å (of which 3 Cd are now 3.37 to 4.87 Å away), and lies 2.9 Å off the site, and one S atom has moved 1.2 Å towards the defect's site. At a charge of +3, it has 3 S at 1.83 Å, where S had 4 Cd at 2.55 Å (of which 4 Cd are now 3.40 to 5.14 Å away), and lies 3.1 Å off the site, and 2 Cd atoms have moved 0.7 Å towards the defect's site.", "The defect's own relaxation in HSE06 gained 0.02 eV at +3, 0.03 eV at +2, 0.02 eV at +1, 0.02 eV at 0, 0.01 eV at −1, 0.01 eV at −2 and 0.02 eV at −3.", "The following capture's numbers are only for information, and aren't settled, since one of its two states isn't counted as stable. At a charge of +1 the defect can capture a hole from the valence-band top, which frees 1.13 eV. The atoms then move, by 11.6 amu^½ Å in mass-weighted distance, and give 0.82 eV to phonons, so the emission peaks at 0.31 eV. Of that relaxation, 0.23 eV is the correction for the cell's size, mostly for the ions' polarisation beyond it. The motion and its forces are only those within the cell. By the forces that set off that motion, the phonons' mean energy is 30 meV, and so the Huang–Rhys factor is 27. That makes the band 0.37 eV wide at half its height in the cold, and 0.51 eV at 300 K. The two states' parabolas cross 0.03 eV up, which is the classical barrier to capture without light. Any error in HSE06's gap passes into these energies. The two charges' structures weren't found in matching places and orientations, and copies that are alike in the crystal can differ in energy in this supercell at its one k-point. So the final state was relaxed again from its copy nearest the initial structure, and ended 0.20 eV higher. The forces lead towards that copy, so the relaxation and distance above are to it. This capture is at the level (+2/+1), 1.13 eV above the valence-band top and 0.98 eV below the conduction-band bottom. That isn't among the levels above, since the state at a charge of +2 misses being stable by 0.32 eV where it comes nearest. In that state, with one unpaired electron and 55% of the atoms' spin on one B, one Cd and one S, it has 3 S at 1.88 to 1.91 Å and 1 Cd at 2.61 Å, where S had 4 Cd at 2.55 Å (of which 3 Cd are now 3.29 to 4.92 Å away), and lies 2.8 Å off the site, and 2 S atoms have moved 0.9 Å towards the defect's site."], "on DD-RSH-CAM": ["Our DFT code then relaxed the perfect cell and nine of the defect's structures in DD-RSH-CAM, on the same lattice. The perfect cell's atoms hardly moved. The valence-band top is the perfect cell's highest level, moved by DD-RSH-CAM's step from its k-point to the true top, and the gap of 2.7 eV is DD-RSH-CAM's by our DFT code. DD-RSH-CAM's share of exact exchange falls from 100% at short range to 18% at long range, which is the inverse of the crystal's electronic permittivity, and is half way between at 0.4 Å.", "At each structure's end our DFT code searched for a lower electronic state, with the net spin free. The atoms were held in that search, so it can miss a state that is lower only once they have moved. For the states that count it found none more than 0.03 eV lower.", "With r²SCAN, VASP also relaxed the states that are stable or nearly so in a larger supercell, of 128 atoms whose images lie 16.6 Å apart, and corrected them likewise. That changed their energies by −0.07 eV at +3, +0.06 eV at +2, +0.07 eV at +1, −0.01 eV at 0, 0.00 eV at −1 and +0.01 eV at −2. DD-RSH-CAM wasn't run in that cell, and its energies at those charges are given the same changes. Any other charge takes the change of the nearest one that was repeated.", "As the Fermi level rises through the gap, the defect's charge goes from +3 to +1, then −1. (+3/+1) lies 1.85 eV above the valence-band top and 0.83 eV below the conduction-band bottom. It takes more than one electron at once (negative U), and there the charge +2 lies 0.29 eV higher. (+1/−1) lies 2.27 eV above the valence-band top and 0.41 eV below the conduction-band bottom. It takes more than one electron at once (negative U), and there the charge 0 lies 0.14 eV higher.", "Counting from the valence-band top, the study from r²SCAN's energies, in HSE06's gap of 2.1 eV, has (+3/+1) at 1.33 eV; (+1/−1) at 1.75 eV. That puts (+3/+1) 0.78 eV and (+1/−1) 0.36 eV below HSE06's conduction-band bottom.", "At a charge of −1, with two unpaired electrons and 40% of the atoms' spin on one B, it has 4 Cd at 2.26 to 2.37 Å, where S had 4 Cd at 2.55 Å. At a charge of +1, it has 2 S at 1.83 Å and 1 Cd at 2.23 Å, where S had 4 Cd at 2.55 Å (of which 3 Cd are now 3.37 to 4.89 Å away), and lies 2.9 Å off the site, and one S atom has moved 1.2 Å towards the defect's site. At a charge of +3, it has 3 S at 1.83 Å, where S had 4 Cd at 2.55 Å (of which 4 Cd are now 3.40 to 5.17 Å away), and lies 3.1 Å off the site, and 2 Cd atoms have moved 0.7 Å towards the defect's site.", "The defect's own relaxation in DD-RSH-CAM gained 0.05 eV at +3, 0.05 eV at +2, 0.03 eV at +1, 0.04 eV at 0, 0.03 eV at −1, 0.01 eV at −2 and 0.02 eV at −3.", "The following capture's numbers are only for information, and aren't settled, since one of its two states isn't counted as stable. At a charge of +1 the defect can capture a hole from the valence-band top, which frees 1.56 eV. The atoms then move, by 11.5 amu^½ Å in mass-weighted distance, and give 0.85 eV to phonons, so the emission peaks at 0.70 eV. Of that relaxation, 0.23 eV is the correction for the cell's size, mostly for the ions' polarisation beyond it. The motion and its forces are only those within the cell. By the forces that set off that motion, the phonons' mean energy is 31 meV, and so the Huang–Rhys factor is 27. That makes the band 0.39 eV wide at half its height in the cold, and 0.52 eV at 300 K. The two states' parabolas cross 0.15 eV up, which is the classical barrier to capture without light. Any error in DD-RSH-CAM's gap passes into these energies. The two charges' structures weren't found in matching places and orientations, and copies that are alike in the crystal can differ in energy in this supercell at its one k-point. So the final state was relaxed again from its copy nearest the initial structure, and ended 0.20 eV higher. The forces lead towards that copy, so the relaxation and distance above are to it. This capture is at the level (+2/+1), 1.56 eV above the valence-band top and 1.12 eV below the conduction-band bottom. That isn't among the levels above, since the state at a charge of +2 misses being stable by 0.29 eV where it comes nearest. In that state, with one unpaired electron and 55% of the atoms' spin on one B, one Cd and one S, it has 3 S at 1.88 to 1.91 Å and 1 Cd at 2.62 Å, where S had 4 Cd at 2.55 Å (of which 3 Cd are now 3.29 to 4.95 Å away), and lies 2.8 Å off the site, and 2 S atoms have moved 0.9 Å towards the defect's site."]}, "run_times": ["HSE06 single point, with a search for lower states, in our DFT code, 2 runs (54 atoms): 151 to 375 s each on 8 vCPUs (AMD EPYC, Intel Xeon).", "HSE06 relaxation, with a search for lower states, in our DFT code, 11 runs (54 atoms): 115 to 2,078 s each on 8 vCPUs (AMD EPYC, Intel Xeon).", "HSE06 band edges of the host in our DFT code (2 atoms): 5 s on 16 vCPUs (AMD EPYC).", "DD-RSH-CAM single point, with a search for lower states, in our DFT code, 2 runs (54 atoms): 269 to 416 s each on 8 vCPUs (Intel Xeon).", "DD-RSH-CAM relaxation, with a search for lower states, in our DFT code, 11 runs (54 atoms): 133 to 1,964 s each on 8 vCPUs (AMD EPYC, Intel Xeon).", "DD-RSH-CAM band edges of the host in our DFT code (2 atoms): 7 s on 16 vCPUs (AMD EPYC).", "HSE06 single point of a reference in our DFT code, 2 runs (12 to 32 atoms): 18 to 44 s each on 8 vCPUs (AMD EPYC).", "r²SCAN single point, with a search for lower states, in our DFT code, 4 runs (54 atoms): 55 to 344 s each on 8 vCPUs (AMD EPYC, Intel Xeon).", "r²SCAN single point of a reference in our DFT code, 2 runs (12 to 32 atoms): 3 to 6 s each on 8 vCPUs (AMD EPYC)."]}